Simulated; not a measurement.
{"formula": "La4Co3FeO12", "space_group": "P-1", "property": "electric field gradients and quadrupole couplings", "method": {"name": "r²SCAN+U (U = 2.3 eV on Co and 2.5 eV on Fe)", "program": "dft", "known_error": "In our tests on 74 crystals, none a known magnet or with a U, 83 quadrupole couplings lay typically 10% from the measured ones, but small ones can be far off, and in four salts with nearly degenerate d orbitals Fe's Mössbauer splittings were mostly 1.6 to 3 times too large."}, "notes": ["The gradients are for atoms at rest. Vzz is the tensor's principal value of largest size. A coupling is the size of eQVzz/h, for the isotope's tabulated quadrupole moment Q (Stone, IAEA, INDC(NDS)-0833, 2021). A site's number counts its element's sites in the structure's order.", "The gradients are those of the magnetic state, whose order, uneven filling of the orbitals or slight distortion can give a site a gradient or an asymmetry that the structure's symmetry forbids. Where it makes a site's atoms differ, the largest is given. An NQR line leaves out the hyperfine field of that order, which would split it.", "The remaining notes are on the crystal's structure and ground state.", "In our tests on oxides, the gap in r²SCAN with a U missed measured ones by 0.5 eV on average, and was about as often too wide as too narrow.", "r²SCAN+U can choose the wrong magnetic order, or give one to a crystal that really has none."], "caution": "Some of these results are doubtful; see the notes after them.", "structure": {"cell": {"a": 5.451, "b": 5.518, "c": 7.669, "alpha": 90.12, "beta": 91.09, "gamma": 89.95}, "sites": [["La", "2i", 0.0048, 0.5002, 0.7526], ["La", "2i", 0.4978, 0.0014, 0.2493], ["Co", "1a", 0, 0, 0], ["Co", "1b", 0, 0, 0.5], ["Co", "1e", 0.5, 0.5, 0], ["Fe", "1h", 0.5, 0.5, 0.5], ["O", "2i", 0.0022, 0.0527, 0.2489], ["O", "2i", 0.216, 0.7063, 0.0249], ["O", "2i", 0.218, 0.2726, 0.5277], ["O", "2i", 0.292, 0.2183, 0.9721], ["O", "2i", 0.2739, 0.7834, 0.4744], ["O", "2i", 0.4993, 0.555, 0.7537]], "relaxed_in": "r²SCAN+U (U = 2.3 eV on Co and 2.5 eV on Fe)", "starting_structure": "a calculated one from the Materials Project"}, "values": {"sites": {"La1": {"Vzz_1e21_V_per_m2": 6.89, "asymmetry": 0.7, "isotope": "139La", "quadrupole_coupling_size_MHz": 34.3, "highest_NQR_line_MHz": 6.97}, "La2": {"Vzz_1e21_V_per_m2": 7.64, "asymmetry": 0.37, "isotope": "139La", "quadrupole_coupling_size_MHz": 38.1, "highest_NQR_line_MHz": 8.04}, "Co1": {"Vzz_1e21_V_per_m2": 17.5, "asymmetry": 0.05, "Vzz_axis": "towards a neighbouring O", "isotope": "59Co", "quadrupole_coupling_size_MHz": 178, "highest_NQR_line_MHz": 38.0}, "Co2": {"Vzz_1e21_V_per_m2": 3.01, "asymmetry": 0.93, "Vzz_axis": "towards a neighbouring O", "isotope": "59Co", "quadrupole_coupling_size_MHz": 30.6, "highest_NQR_line_MHz": 5.95}, "Co3": {"Vzz_1e21_V_per_m2": -2.2, "asymmetry": 0.3, "Vzz_axis": "at 26° to its shortest bond (to O)", "isotope": "59Co", "quadrupole_coupling_size_MHz": 22.3, "highest_NQR_line_MHz": 4.74}, "Fe": {"Vzz_1e21_V_per_m2": -1.57, "asymmetry": 0.52}, "O1": {"Vzz_1e21_V_per_m2": 7.15, "asymmetry": 0.07, "isotope": "17O", "quadrupole_coupling_size_MHz": 4.42, "highest_NQR_line_MHz": 1.33}, "O2": {"Vzz_1e21_V_per_m2": 7.05, "asymmetry": 0.17, "isotope": "17O", "quadrupole_coupling_size_MHz": 4.37, "highest_NQR_line_MHz": 1.3}, "O3": {"Vzz_1e21_V_per_m2": 6.9, "asymmetry": 0.13, "isotope": "17O", "quadrupole_coupling_size_MHz": 4.27, "highest_NQR_line_MHz": 1.28}, "O4": {"Vzz_1e21_V_per_m2": 7.19, "asymmetry": 0.12, "isotope": "17O", "quadrupole_coupling_size_MHz": 4.45, "highest_NQR_line_MHz": 1.33}, "O5": {"Vzz_1e21_V_per_m2": 6.91, "asymmetry": 0.1, "isotope": "17O", "quadrupole_coupling_size_MHz": 4.28, "highest_NQR_line_MHz": 1.28}, "O6": {"Vzz_1e21_V_per_m2": 6.68, "asymmetry": 0.12, "isotope": "17O", "quadrupole_coupling_size_MHz": 4.14, "highest_NQR_line_MHz": 1.24}}}, "ground_state": {"method": "r²SCAN+U", "program": "dft", "energy_above_hull_meV_per_atom": 0, "magnetic_order": "ferromagnetic", "kind_of_order_is_decided_in_this_method": false}, "notes_on_the_results": {"notes": ["By Löwdin's projections, Co1's d orbitals hold 6.90 electrons, and dxy + dx²−y² − (dxz + dyz)/2 − dz² is +0.68, with z along the axis of Vzz; Co2's d orbitals hold 7.21 electrons, and dxy + dx²−y² − (dxz + dyz)/2 − dz² is +0.07, with z along the axis of Vzz; Co3's d orbitals hold 7.22 electrons, and dxy + dx²−y² − (dxz + dyz)/2 − dz² is −0.08, with z along the axis of Vzz. These counts move charge from anions to cations, so they compare only between sites with like neighbours, and to about 0.03 electron. A positive imbalance makes Vzz more positive, but uneven p orbitals, which aren't counted, often outweigh it.", "Where the asymmetry is near 1, Vzz's sign and axis say little.", "The remaining notes are on the crystal's structure and ground state.", "The electrons with a U may settle in several states, and this is the lowest that a search found in this cell."]}, "run_times": {"this_property": ["r²SCAN+U single point with electric field gradients (20 atoms, 196 k-points, spin-polarised): 1.9 min on 16 vCPUs (AMD EPYC).", "r²SCAN+U single point (20 atoms, 196 k-points, spin-polarised): 2.5 min on 16 vCPUs (AMD EPYC).", "Together these used 69 vCPU-minutes."]}}